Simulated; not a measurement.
{"formula": "Pd2InBi", "space_group": "Pbcm", "property": "electric field gradients and quadrupole couplings", "method": {"name": "r²SCAN", "program": "our DFT code", "known_error": "In our tests on 74 crystals, 83 quadrupole couplings of various elements lay typically 10% from the measured ones, and within 25% four times in five, though small ones can be far off."}, "notes": ["The gradients are for atoms at rest. Vzz is the tensor's principal value of largest size. A coupling is the size of eQVzz/h, for the isotope's tabulated quadrupole moment Q (Stone, IAEA, INDC(NDS)-0833, 2021, and for Bi arXiv:2503.19488). A site's number counts its element's sites in the structure's order. The gradients are calculated with harder PAW data than usual, which can change the gradients at elements other than Bi by about a tenth.", "Spin–orbit coupling is left out, which can move the gradients at and beside In and Bi. In our tests it moved some heavy elements' by next to nothing, and Bi's in Bi₂Se₃ by over half."], "caution": "Some of these results are doubtful; see the notes after them.", "structure": {"cell": {"a": 8.451, "b": 7.124, "c": 5.662}, "sites": [["Pd", "4c", 0.1132, 0.25, 0], ["Pd", "4c", 0.6309, 0.25, 0], ["In", "4d", 0.1259, 0.5866, 0.25], ["Bi", "4d", 0.3694, 0.088, 0.25]], "relaxed_in": "r²SCAN", "starting_structure": "a calculated one from the Alexandria database"}, "values": {"sites": {"Pd1": {"Vzz_1e21_V_per_m2": -8.41, "asymmetry": 0.31, "isotope": "105Pd", "quadrupole_coupling_size_MHz": 134, "highest_NQR_line_MHz": 39.5}, "Pd2": {"Vzz_1e21_V_per_m2": -6.99, "asymmetry": 0.0, "isotope": "105Pd", "quadrupole_coupling_size_MHz": 112, "highest_NQR_line_MHz": 33.5}, "In": {"Vzz_1e21_V_per_m2": 6.43, "asymmetry": 0.66, "isotope": "115In", "quadrupole_coupling_size_MHz": 120, "highest_NQR_line_MHz": 19.3}, "Bi": {"Vzz_1e21_V_per_m2": 5.72, "asymmetry": 0.63, "Vzz_axis": "along c", "isotope": "209Bi", "quadrupole_coupling_size_MHz": 58.4, "highest_NQR_line_MHz": 9.41}}}, "ground_state": {"method": "r²SCAN", "program": "our DFT code", "energy_above_hull_meV_per_atom": 51, "magnetic_order": "none"}, "notes_on_the_results": {"notes": ["At Bi, a coarser mesh of k-points changes the gradient by 14%.", "By Löwdin's projections, Bi's p orbital along the axis of Vzz holds 1.03 electrons, and the two across it 1.04 each on average. These counts move charge from anions to cations, so they compare only between sites with like neighbours, and to about 0.03 electron. In our tests an imbalance of under 0.2 electron followed the gradient poorly.", "The gradient at Pd1 and Pd2 is what is left of large parts that cancel. In our repeats of gradients over 0.3 × 10²¹ V/m² that passed our other checks, our DFT code's and VASP's sizes differed by over a quarter at 3 of 36 sites of Pd and 12 of 55 of Pt.", "At Pd1, Pd2 and In, a coarser mesh of k-points may change the gradient by up to a quarter, or by 0.04 × 10²¹ V/m² where it is small."]}, "run_times": {"this_property": ["Our DFT code, r²SCAN single point with electric field gradients, 2 runs (16 atoms, 800 eV cutoff): 32 s (588 k-points) and 55 s (280 k-points) on 16 vCPUs.", "Our DFT code, r²SCAN single point (16 atoms, 280 k-points): 23 s on 16 vCPUs (Intel Xeon).", "Together these used 29 vCPU-minutes."]}}